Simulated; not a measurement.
{"formula": "Cs2SiTeSeS", "space_group": "C2/m", "property": "electric field gradients and quadrupole couplings", "method": {"name": "r²SCAN+rVV10", "program": "dft", "known_error": "In our tests on 74 crystals, 83 quadrupole couplings of various elements lay typically 10% from the measured ones, and within 25% four times in five, though small ones can be far off."}, "notes": ["The gradients are for atoms at rest. Vzz is the tensor's principal value of largest size. A coupling is the size of eQVzz/h, for the isotope's tabulated quadrupole moment Q (Stone, IAEA, INDC(NDS)-0833, 2021). A site's number counts its element's sites in the structure's order.", "Spin–orbit coupling is left out, which can move the gradients at and beside Te. In our tests it moved some heavy elements' by next to nothing, and Bi's in Bi₂Se₃ by over half.", "The remaining notes are on the crystal's structure and ground state.", "The gap in r²SCAN+rVV10 is typically 20 to 30% too narrow, by our tests."], "caution": "Some of these results are doubtful; see the notes after them.", "values": {"sites": {"Cs1": {"Vzz_1e21_V_per_m2": 7.71, "asymmetry": 0.76, "isotope": "133Cs", "quadrupole_coupling_size_MHz": 0.639, "highest_NQR_line_MHz": 0.128}, "Cs2": {"Vzz_1e21_V_per_m2": 3.74, "asymmetry": 0.29, "isotope": "133Cs", "quadrupole_coupling_size_MHz": 0.311, "highest_NQR_line_MHz": 0.066}, "Si": {"Vzz_1e21_V_per_m2": -2.76, "asymmetry": 0.86}, "Te": {"Vzz_1e21_V_per_m2": 53.3, "asymmetry": 0.05}, "Se": {"Vzz_1e21_V_per_m2": 29.1, "asymmetry": 0.19}, "S": {"Vzz_1e21_V_per_m2": -12.7, "asymmetry": 0.53, "Vzz_axis": "at 90° to its shortest bond (to Si)", "isotope": "33S", "quadrupole_coupling_size_MHz": 21.3, "highest_NQR_line_MHz": 11.1}}}, "structure": {"cell": {"a": 14.337, "b": 7.462, "c": 10.427, "beta": 126.07}, "sites": [["Cs", "4i", 0.0716, 0, 0.3494], ["Cs", "4i", 0.2699, 0, 0.1609], ["Si", "4i", 0.3929, 0, 0.8323], ["Te", "4i", 0.4024, 0, 0.6045], ["Se", "4i", 0.2174, 0, 0.7749], ["S", "4g", 0, 0.2827, 0]], "relaxed_in": "r²SCAN+rVV10", "starting_structure": "a calculated one from the Open Quantum Materials Database"}, "ground_state": {"method": "r²SCAN+rVV10", "program": "dft", "energy_above_hull_meV_per_atom": 1, "magnetic_order": "none"}, "notes_on_the_results": {"notes": ["By Löwdin's projections, S's p orbital along the axis of Vzz holds 1.78 electrons, and the two across it 1.42 each on average. These counts move charge from anions to cations, so they compare only between sites with like neighbours, and to about 0.03 electron. In our tests such counts followed large changes of a gradient, but not always those of about 10%.", "Where the asymmetry is near 1, Vzz's sign and axis say little."]}, "run_times": {"this_property": ["r²SCAN+rVV10 single point with electric field gradients (12 atoms, 96 k-points): 12 s on 16 vCPUs (AMD EPYC).", "r²SCAN+rVV10 single point (12 atoms, 96 k-points): 14 s on 16 vCPUs (AMD EPYC).", "Together these used 6.9 vCPU-minutes."]}}